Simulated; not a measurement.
{"formula": "SrMgSnSe4", "space_group": "Fdd2", "property": "a calculation that gave no result", "of": "relaxed structure and ground state", "method": {"name": "OFR2", "program": "VASP 6.6.1", "in_general": "The crystal is relaxed with density functional theory in VASP, a plane-wave PAW code, using OFR2, a meta-GGA functional that takes the density's Laplacian in place of the orbitals' kinetic energy, with spin. DFT starts from a learned potential's guess (PET-MAD or PET-OMat) where that lies near the starting structure, and from the starting structure too where the guess goes far. A few collinear magnetic orders are tried wherever a moment survives, and the relaxation keeps the starting symmetry unless such an order lowers it. All this is at 0 K, for perfectly ordered crystals, without zero-point energy, spin–orbit coupling, a Hubbard U or long-range dispersion forces. VASP gives the energies, forces and stresses, and our own optimiser moves the atoms and the cell, with the stress corrected for the finite cutoff. In our tests 14 of 17 magnets with up to four atoms gave a result, for 4 to 38 core-hours each, and most larger ones hadn't after three hours on 16 CPUs. Its stress missed its energy's slope by enough to move the volumes of elemental H, Mn and Fe by 4 to 5%, and its forces on Zr were noisy by up to 0.08 eV/Å. Two elements that it doesn't take here converged in it to energies that seem too low by over 0.1 eV per atom, and a compound could do the same."}, "notes": ["Its times may leave out other runs that it had begun."], "structure": {"relaxed_in": null, "starting_structure": "a measured one from the Crystallography Open Database", "before_relaxation": {"space_group": "Fdd2", "cell": {"a": 21.76, "b": 21.858, "c": 13.406}, "sites": [["Sr", "8a", 0, 0, 0], ["Sr", "8a", 0, 0, 0.4958], ["Sr", "16b", 0.002, 0.2473, 0.9963], ["Mg", "16b", 0.0738, 0.3746, 0.2809], ["Mg", "16b", 0.1118, 0.3765, 0.7493], ["Sn", "16b", 0.0693, 0.1251, 0.2063], ["Sn", "16b", 0.1148, 0.1246, 0.7467], ["Se", "16b", 0.0317, 0.1232, 0.875], ["Se", "16b", 0.0323, 0.3758, 0.614], ["Se", "16b", 0.0377, 0.3743, 0.1014], ["Se", "16b", 0.0395, 0.1267, 0.3861], ["Se", "16b", 0.1225, 0.2146, 0.6289], ["Se", "16b", 0.1234, 0.037, 0.6249], ["Se", "16b", 0.1241, 0.0352, 0.1288], ["Se", "16b", 0.1236, 0.2144, 0.1262]]}}, "notes_on_the_results": {"notes": ["The electrons did not reach self-consistency."]}, "run_times": {"this_calculation": ["The learned potential PET-MAD, first guess at the structure, which DFT may not use (56 atoms): 12 s on 4 vCPUs (Intel Xeon).", "VASP, OFR2 single point, with its SCF unconverged, 2 runs (56 atoms, 4 k-points, spin-polarised, light settings): 3.9 to 4.6 h each on 16 vCPUs (AMD EPYC).", "VASP, check of an input that wasn't run, unfinished: 1 s on 16 vCPUs (AMD EPYC).", "Together these used 136 vCPU-hours."]}}